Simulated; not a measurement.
{"material": "amorphous SiO₂/largely crystalline HfO₂ with an oxide layer of Ag, at 10.9×10¹⁴ cations/cm²", "family": "thinner and thicker dipole layers between amorphous silica and largely crystalline hafnia", "design": {"dopant": "Ag", "codopant": null, "share": 50, "cations": 12}, "added_cations_1e14_per_cm2": {"Ag": 10.88}, "method": "Learned potentials made this structure. NEP89 quenched the two films, and PET-MAD relaxed them, and then, with every mass set to 25 u, melted the middle of the stack at 5000 K, held it at 3200 K for 4.5 ps, cooled it to 1400 K in 9 ps and then to 100 K, and relaxed it. r²SCAN at 500 eV (PAW, Γ point, dipole correction) then relaxed it for up to 12 steps, towards 0.12 eV/Å. Atoms tagged 0 stayed where the potentials put them, and those tagged 2 moved as one body. The undoped stacks' and crystalline oxides' values were calculated beforehand in the DFT code, with the same PAW files. A threshold shift is the vacuum step of a blank, which is the same stack with a layer of HfO₂, less this stack's. The blank's layer has as many cations as this one. What HSE06 adds to the blank is taken from a blank with eight. No cell was tested for whether bonds still join the silica to the hafnia.", "check_against_measurements": "At this dose the method failed its check. With La, Al and Y, mean shifts from the blank were 0.37 V off, where predicting no shift gives 0.29, though the three came out in the measured order. From the stack with no layer, which wasn't the check's zero, they were 0.20 V off. The measured values were interpolated or scaled from other doses, and the other elements and quantities are unchecked at this one. No measured shift was compared for Ag.", "limits": "There is no silicon channel, gate metal or fixed charge, and the layer was put at the interface by hand. The potentials have no explicit long-range electrostatics. PET-MAD's energies favour large dipoles more than r²SCAN's do, so it probably exaggerates differences between layers. The slab's free faces can set its gap. The melt's height is fixed by an assumed volume for each oxide, which the added thickness mostly repeats.", "note": "This is one small glass. Its step scatters from glass to glass by 0.6 to 1.2 V, depending on the layer, so only the mean of many is a prediction. A state's shares are as the DFT code divides it among the atoms, and another division would give other shares.", "zero_of_the_shifts": "The blank only adds HfO₂ to HfO₂, which should shift nothing, yet its vacuum step lies 0.41 ± 0.05 V from that of the stack with no layer, for an unknown cause. So the zero of these shifts is unsure by about that much, and those from the blank were mostly more negative than the measured ones.", "threshold_shift_of_all_cells_V": {"mean": -1.134, "standard_error": 0.082, "cells": 111, "mean_from_the_stack_with_no_layer": -0.73}, "r2SCAN": {"vacuum_step_hafnia_less_silica_eV": 0.335, "slab_gap_eV": 0.895, "highest_filled_state_shares": {"O": 0.44, "Si": 0.01, "Hf": 0.02, "Ag": 0.53}, "lowest_empty_state_shares": {"O": 0.34, "Si": 0.02, "Hf": 0.02, "Ag": 0.62}, "threshold_shift_V": -2.282, "largest_force_left_eV_per_angstrom": 0.08, "dopants": {"Ag": {"effective_coordination_number": 2.61, "oxygen_bond_angstrom": 2.265, "share_of_its_oxygens_on_Si": 0.57, "share_of_its_oxygens_on_Hf": 0.52}}, "Si_O_Si_bridges": 44, "oxygens_on_one_Si": 8, "O_O_bonds": 0}, "structure_from_the_learned_potentials": {"cell_angstrom": [10.5, 10.5, 29.0], "elements": "O O O O O Si O Si O O O O Si O Si O Si O Si O O O O Si O Si Si Si O Si O O O Si O Si Si O Si Si O O Si O O Si O Si O O O O O O O Si Si O O O O Si O O O O O O Si O O Si O O O O Hf O Hf Hf Hf Hf O O O O O O O Hf O O O O O O Hf O Hf Hf O O O O O O Hf O O O O Hf O Hf O O O Hf O Hf O O O O Hf O O O O O Hf Hf Hf O O Hf Hf O O Hf O Hf Hf Hf Ag Ag Ag Ag O O O O Ag O Ag Ag Ag Ag Ag O Ag Ag", "tags": "111010001010100110011111111010010001111111010010001100111010000001000010112111222221212221211121221211112122112121212222221122122212111112112112111111111111111111", "positions_angstrom": [[4.254, 2.017, 9.886], [6.494, 10.378, 12.792], [9.063, 6.126, 12.302], [7.817, 4.798, 7.832], [0.432, 4.454, 11.904], [1.522, 1.25, 6.081], [5.402, 3.393, 7.575], [4.64, 0.647, 6.212], [8.257, 0.495, 14.637], [2.52, 8.545, 5.261], [4.218, 4.571, 9.676], [1.077, 5.396, 6.562], [4.471, 0.523, 9.306], [9.558, 6.74, 7.793], [8.636, 4.002, 6.676], [9.815, 0.967, 9.519], [5.226, 9.847, 11.904], [3.071, 0.876, 5.967], [10.462, 2.067, 8.435], [5.306, 8.225, 11.916], [2.209, 7.816, 9.77], [7.515, 6.366, 9.931], [5.601, 0.693, 15.214], [0.166, 5.894, 12.628], [0.586, 1.787, 11.7], [0.792, 8.085, 10.678], [6.725, 0.844, 14.098], [1.106, 8.886, 5.979], [9.862, 7.828, 10.106], [4.436, 5.568, 5.58], [0.708, 10.421, 5.518], [0.747, 3.089, 9.482], [4.964, 9.688, 5.579], [10.241, 6.297, 6.374], [1.336, 2.779, 5.476], [9.273, 10.031, 13.738], [6.387, 3.749, 12.891], [9.258, 0.094, 12.168], [4.051, 3.316, 10.787], [10.365, 0.488, 11.028], [7.355, 4.292, 11.709], [9.342, 4.887, 9.902], [2.011, 4.146, 6.108], [0.916, 9.728, 11.034], [1.316, 8.785, 7.605], [4.153, 4.334, 8.06], [2.594, 3.386, 11.39], [5.995, 3.208, 6.051], [0.04, 7.7, 5.596], [4.352, 5.691, 7.201], [6.187, 4.784, 14.124], [1.064, 7.124, 12.011], [7.597, 3.036, 5.945], [9.241, 5.176, 5.706], [3.085, 10.198, 9.162], [1.021, 3.221, 11.068], [8.32, 5.406, 11.071], [9.753, 3.099, 7.417], [8.8, 8.522, 13.782], [5.626, 4.54, 5.186], [3.855, 8.33, 7.5], [4.02, 8.399, 5.87], [4.667, 7.1, 5.134], [5.421, 1.825, 5.447], [1.115, 1.322, 7.626], [3.888, 0.063, 12.412], [2.792, 3.655, 7.461], [5.012, 0.698, 7.797], [2.661, 8.774, 8.522], [3.067, 4.83, 5.066], [6.877, 2.365, 13.514], [8.626, 5.834, 8.762], [5.692, 5.725, 20.271], [7.53, 7.926, 18.4], [2.21, 2.11, 23.932], [0.872, 3.41, 16.6], [4.076, 9.758, 19.747], [5.762, 3.077, 16.806], [7.459, 8.508, 23.506], [2.208, 5.921, 22.41], [0.459, 8.509, 23.508], [0.459, 3.257, 23.508], [7.46, 7.035, 22.118], [9.141, 0.511, 20.349], [0.458, 9.759, 21.923], [9.081, 3.233, 19.145], [0.46, 1.786, 22.118], [5.71, 7.363, 23.932], [0.46, 4.509, 21.925], [10.483, 5.357, 16.111], [9.207, 9.802, 23.879], [1.888, 6.598, 16.374], [5.724, 8.501, 19.981], [0.426, 5.388, 18.263], [9.208, 2.11, 23.931], [7.144, 5.305, 18.153], [3.96, 8.508, 23.509], [7.458, 1.785, 22.117], [7.499, 9.598, 19.769], [5.708, 5.921, 22.41], [0.401, 1.048, 18.324], [2.481, 5.82, 20.254], [2.454, 3.184, 19.183], [4.048, 5.492, 18.167], [2.209, 7.361, 23.934], [9.285, 8.624, 19.978], [5.708, 0.672, 22.407], [9.209, 7.361, 23.933], [7.351, 0.367, 18.152], [0.403, 5.741, 14.191], [3.957, 4.507, 21.926], [0.324, 10.03, 19.765], [7.458, 9.758, 21.922], [2.214, 6.689, 18.44], [3.957, 9.758, 21.924], [5.479, 10.264, 10.313], [2.206, 9.803, 23.882], [2.208, 0.672, 22.408], [0.459, 7.036, 22.119], [9.209, 0.673, 22.406], [5.709, 2.112, 23.932], [5.708, 4.553, 23.884], [8.676, 4.456, 15.911], [8.912, 5.817, 20.24], [7.459, 3.257, 23.508], [3.959, 1.785, 22.119], [9.559, 7.032, 16.688], [3.958, 7.034, 22.122], [7.457, 4.508, 21.925], [2.206, 4.552, 23.885], [6.776, 4.718, 16.227], [9.209, 5.922, 22.409], [9.424, 7.057, 18.728], [4.21, 0.454, 18.066], [5.743, 3.166, 19.575], [5.824, 1.589, 18.267], [3.947, 4.361, 19.834], [9.208, 4.551, 23.881], [2.243, 0.057, 20.264], [7.587, 4.298, 19.83], [5.709, 9.803, 23.881], [0.513, 3.099, 18.572], [5.712, 6.945, 18.608], [3.959, 3.257, 23.509], [1.146, 1.494, 15.581], [3.413, 10.162, 16.088], [3.791, 1.703, 14.255], [9.164, 0.807, 16.904], [5.942, 6.648, 16.359], [3.749, 8.098, 18.52], [5.701, 0.516, 20.215], [4.988, 3.497, 12.076], [2.113, 10.156, 13.395], [0.254, 10.218, 14.474], [3.367, 2.982, 16.832], [5.842, 6.803, 13.366], [1.014, 8.398, 15.507], [7.632, 7.695, 15.377], [8.029, 8.411, 11.437], [0.85, 8.163, 18.789], [3.91, 6.828, 15.726], [4.631, 6.706, 10.524]]}, "structure_after_r2SCAN": {"cell_angstrom": [10.5, 10.5, 29.0], "elements": "O O O O O Si O Si O O O O Si O Si O Si O Si O O O O Si O Si Si Si O Si O O O Si O Si Si O Si Si O O Si O O Si O Si O O O O O O O Si Si O O O O Si O O O O O O Si O O Si O O O O Hf O Hf Hf Hf Hf O O O O O O O Hf O O O O O O Hf O Hf Hf O O O O O O Hf O O O O Hf O Hf O O O Hf O Hf O O O O Hf O O O O O Hf Hf Hf O O Hf Hf O O Hf O Hf Hf Hf Ag Ag Ag Ag O O O O Ag O Ag Ag Ag Ag Ag O Ag Ag", "tags": "111010001010100110011111111010010001111111010010001100111010000001000010112111222221212221211121221211112122112121212222221122122212111112112112111111111111111111", "positions_angstrom": [[4.036, 2.072, 9.768], [6.38, 10.382, 12.912], [9.001, 6.055, 12.255], [7.817, 4.798, 7.832], [0.246, 4.266, 11.898], [1.522, 1.25, 6.081], [5.402, 3.393, 7.575], [4.64, 0.647, 6.212], [8.313, 0.557, 14.518], [2.52, 8.545, 5.261], [4.193, 4.614, 9.66], [1.077, 5.396, 6.562], [4.434, 0.578, 9.299], [9.558, 6.74, 7.793], [8.636, 4.002, 6.676], [9.804, 0.957, 9.475], [5.099, 10.037, 11.955], [3.071, 0.876, 5.967], [10.462, 2.067, 8.435], [4.838, 8.447, 11.96], [2.166, 7.769, 9.709], [7.498, 6.301, 9.936], [5.778, 0.791, 15.408], [0.11, 5.78, 12.498], [0.75, 1.66, 11.6], [0.72, 8.018, 10.584], [6.749, 0.9, 14.144], [1.106, 8.886, 5.979], [9.774, 7.83, 10.024], [4.436, 5.568, 5.58], [0.708, 10.421, 5.518], [0.754, 3.078, 9.466], [4.964, 9.688, 5.579], [10.241, 6.297, 6.374], [1.336, 2.779, 5.476], [9.298, 10.104, 13.606], [6.401, 3.716, 12.72], [9.221, 0.179, 12.048], [3.985, 3.344, 10.732], [10.381, 0.443, 10.948], [7.454, 4.057, 11.537], [9.397, 4.894, 9.85], [2.011, 4.146, 6.108], [0.868, 9.638, 10.98], [1.316, 8.785, 7.605], [4.153, 4.334, 8.06], [2.556, 3.544, 11.385], [5.995, 3.208, 6.051], [0.04, 7.7, 5.596], [4.352, 5.691, 7.201], [6.227, 4.946, 13.751], [1.016, 6.947, 11.802], [7.597, 3.036, 5.945], [9.241, 5.176, 5.706], [3.096, 10.166, 9.2], [1.027, 3.161, 11.05], [8.317, 5.296, 11.014], [9.753, 3.099, 7.417], [8.865, 8.581, 13.593], [5.626, 4.54, 5.186], [3.855, 8.33, 7.5], [4.02, 8.399, 5.87], [4.667, 7.1, 5.134], [5.421, 1.825, 5.447], [1.115, 1.322, 7.626], [3.868, 0.462, 12.43], [2.792, 3.655, 7.461], [5.012, 0.698, 7.797], [2.661, 8.774, 8.522], [3.067, 4.83, 5.066], [6.813, 2.411, 13.537], [8.626, 5.834, 8.762], [5.656, 5.839, 19.826], [7.469, 8.083, 17.944], [2.16, 2.25, 23.484], [1.006, 3.536, 16.354], [4.024, 9.9, 19.336], [5.527, 3.322, 16.283], [7.41, 8.648, 23.057], [2.158, 6.061, 21.962], [0.41, 8.649, 23.059], [0.41, 3.397, 23.059], [7.41, 7.175, 21.669], [9.091, 0.642, 19.878], [0.409, 9.899, 21.474], [9.042, 3.353, 18.748], [0.41, 1.926, 21.669], [5.661, 7.503, 23.483], [0.41, 4.649, 21.476], [10.398, 5.349, 15.866], [9.158, 9.942, 23.43], [1.848, 6.573, 16.042], [5.662, 8.621, 19.542], [0.38, 5.481, 17.952], [9.159, 2.25, 23.483], [7.117, 5.452, 17.735], [3.91, 8.648, 23.06], [7.409, 1.925, 21.669], [7.435, 9.754, 19.339], [5.659, 6.061, 21.961], [0.456, 1.238, 17.973], [2.472, 5.98, 19.834], [2.418, 3.295, 19.007], [3.984, 5.605, 17.745], [2.159, 7.501, 23.485], [9.213, 8.751, 19.565], [5.658, 0.812, 21.958], [9.159, 7.501, 23.484], [7.259, 0.521, 17.735], [0.487, 5.709, 14.015], [3.907, 4.647, 21.478], [0.278, 10.141, 19.352], [7.409, 9.898, 21.473], [2.155, 6.823, 18.081], [3.908, 9.898, 21.476], [5.462, 10.464, 10.385], [2.157, 9.943, 23.433], [2.159, 0.812, 21.96], [0.41, 7.176, 21.67], [9.16, 0.813, 21.958], [5.659, 2.252, 23.484], [5.659, 4.693, 23.435], [8.627, 4.425, 15.585], [8.83, 5.933, 19.797], [7.409, 3.397, 23.059], [3.91, 1.925, 21.67], [9.512, 7.07, 16.301], [3.909, 7.174, 21.673], [7.407, 4.648, 21.476], [2.156, 4.692, 23.436], [6.729, 4.858, 15.852], [9.16, 6.062, 21.96], [9.337, 7.19, 18.34], [4.058, 0.55, 17.617], [5.693, 3.268, 18.99], [5.678, 1.658, 17.644], [3.959, 4.456, 19.427], [9.159, 4.691, 23.432], [2.191, 0.164, 19.832], [7.518, 4.386, 19.408], [5.66, 9.943, 23.432], [0.541, 3.254, 18.357], [5.659, 7.082, 18.192], [3.91, 3.397, 23.06], [1.072, 1.56, 15.449], [3.348, 9.673, 15.986], [3.834, 1.645, 14.577], [9.088, 1.23, 16.776], [5.84, 6.762, 15.948], [3.702, 8.241, 18.026], [5.616, 0.648, 19.733], [5.021, 3.421, 11.928], [2.146, 10.321, 13.327], [0.279, 10.267, 14.31], [3.287, 3.741, 16.299], [5.76, 6.931, 13.068], [0.961, 8.351, 15.205], [7.529, 7.866, 15.108], [7.981, 8.351, 11.423], [0.784, 8.305, 18.338], [3.802, 6.866, 15.258], [4.218, 6.774, 10.655]]}, "run_times": ["melt and quench of 2 cells with the learned potential PET-MAD, 64 runs (162 atoms): 2,714 to 6,648 s each on 4 vCPUs (AMD EPYC, Intel Xeon).", "r²SCAN relaxation, 126 runs (162 atoms): 126 to 1,139 s each on 16 vCPUs (AMD EPYC, Intel Xeon).", "HSE06 single point, 3 runs (162 atoms): 479 to 527 s each on 16 vCPUs (AMD EPYC)."]}